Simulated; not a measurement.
{"material": "amorphous Ta₅₀Ti₃₂Bi₁₈ oxide", "nominal_atomic_percent": {"Bi": 5.7, "O": 68.35, "Ta": 15.82, "Ti": 10.13}, "how_its_cells_were_made": "The learned potential PET-MAD-S 1.6 cooled 6 melts of about 100 atoms (starting temperature 3800 to 4300 K) at 84 to 95 K/ps, with its pressure corrected to DFT's, to 45% of their starting temperature, and then to 300 K in a few ps. VASP, in r²SCAN+rVV10 without spin, then relaxed each glass's atoms and volume at 0 K. Springs kept the hot anions from pairing. So fast a quench leaves more disorder than a real glass has, and the composition may really crystallise or unmix.", "cell": "Number 3 of 6. One cell's values scatter about the glass's.", "atoms_in_the_cell": {"Bi": 6, "O": 69, "Ta": 16, "Ti": 10}, "structure": {"method": "A learned potential's quench, last relaxed in r²SCAN+rVV10 by our DFT code.", "cubic_cell_side_angstrom": 11.098, "positions_angstrom": {"Bi": [[1.55, 9.09, 10.79], [8.59, 3.52, 2.38], [7.3, 6.34, 8.4], [3.4, 6.16, 7.63], [10.24, 5.77, 5.04], [11.0, 10.92, 7.07]], "O": [[8.23, 11.01, 6.61], [6.77, 2.29, 5.78], [6.68, 5.03, 10.05], [4.91, 9.51, 0.72], [2.95, 8.37, 2.01], [4.45, 1.75, 5.01], [7.15, 8.65, 7.46], [5.67, 1.41, 7.87], [3.12, 10.7, 4.01], [4.96, 6.69, 0.5], [9.82, 4.99, 9.01], [3.76, 4.81, 9.58], [5.76, 8.3, 2.78], [9.74, 9.86, 10.23], [4.21, 6.03, 3.46], [11.0, 11.0, 3.55], [0.59, 8.28, 9.1], [4.66, 2.15, 2.6], [5.82, 4.31, 6.84], [10.65, 8.04, 2.77], [5.33, 3.12, 0.39], [4.99, 9.69, 8.91], [9.92, 7.08, 0.34], [7.75, 1.45, 3.22], [8.5, 9.97, 3.86], [5.1, 7.16, 8.59], [8.89, 3.78, 4.49], [8.61, 2.87, 7.63], [10.89, 1.54, 5.8], [3.29, 1.87, 7.65], [4.42, 10.3, 6.63], [0.21, 6.52, 6.85], [10.42, 2.53, 2.52], [0.39, 4.5, 0.88], [9.15, 7.48, 8.94], [4.25, 0.91, 10.04], [1.33, 6.09, 3.11], [1.29, 5.62, 9.29], [1.68, 1.97, 2.37], [6.94, 6.0, 4.49], [3.85, 8.51, 4.4], [2.03, 10.94, 6.82], [1.95, 1.9, 4.75], [6.27, 8.87, 5.24], [6.98, 7.9, 10.2], [8.04, 9.2, 1.22], [9.96, 2.69, 10.61], [5.84, 10.88, 3.24], [0.35, 0.73, 0.27], [6.45, 0.54, 0.84], [2.23, 10.51, 9.31], [2.98, 8.24, 7.0], [3.54, 0.19, 1.71], [9.46, 8.42, 5.53], [9.65, 5.44, 2.58], [3.28, 4.86, 1.1], [3.2, 3.94, 6.28], [6.4, 3.69, 3.72], [5.01, 6.94, 6.2], [8.91, 0.53, 1.17], [10.54, 1.09, 8.7], [0.66, 3.32, 7.85], [1.88, 2.97, 10.77], [1.52, 6.68, 0.63], [8.01, 0.86, 9.39], [8.54, 5.37, 6.45], [3.18, 8.0, 10.09], [0.54, 4.14, 5.2], [0.92, 9.1, 5.08]], "Ta": [[2.66, 9.5, 5.64], [10.92, 6.66, 8.61], [2.86, 6.46, 2.15], [7.6, 10.75, 2.33], [4.99, 8.32, 10.42], [10.15, 3.18, 8.74], [3.66, 0.07, 8.37], [5.47, 7.18, 4.31], [8.74, 8.34, 10.78], [7.29, 4.33, 5.44], [5.04, 4.89, 10.89], [4.83, 1.29, 0.66], [9.74, 0.65, 10.6], [7.53, 1.29, 7.67], [4.68, 2.7, 6.62], [4.3, 9.61, 2.68]], "Ti": [[10.41, 9.23, 4.0], [3.16, 1.36, 3.37], [0.65, 2.5, 0.91], [5.32, 8.67, 7.15], [10.97, 6.29, 1.75], [1.88, 4.83, 10.85], [6.09, 1.92, 3.91], [7.92, 9.31, 5.82], [0.2, 1.6, 3.92], [1.49, 3.07, 6.18]]}}, "density": {"method": "The volume that VASP's r²SCAN+rVV10 gave after the learned potential's quench.", "known_error": "It was 4% from the measured density (root mean square) in 45 oxide glasses and dense films.", "g_per_cm3": 6.96}, "thermal_conductivity": {"method": "Calculated by the harmonic theory of Allen and Feldman, in r²SCAN+rVV10 without spin, by our plane-wave PAW DFT code. That relaxed the cell's atoms again at its volume, to 0.003 eV/Å, and found its force constants by perturbation theory, at 500 eV and Γ. They were interpolated to 4×4×4 wavevectors, with the long-ranged forces of the Born charges. A mode's diffusivity sums its couplings to the others by the heat flux, and we gave that sum's delta function a Gaussian's standard deviation of 1.1 meV, which is four spacings of the lower half of the modes. The modes have Bose–Einstein statistics, and the structure is frozen at every temperature. Anharmonicity, the long free paths of sound waves, any electrons' heat and a film's interfaces are left out.", "known_error": "It usually reads low, and it failed its check on films. For about 55 bulk oxide glasses at room temperature, it gave a median 0.8 of the measured value, and 0.65 to 1.1 for eight in ten. About a quarter of those were measured as diffusivities, which we multiplied by our own heat capacities. For 19 oxide and nitride films the median was 0.8 too, but that range was 0.5 to 1.6, and it predicted the changes between one laboratory's films no better than assuming none. In–Zn and In–Ga–Zn oxides read 0.45 to 0.75, and no oxide of Hf or Zr could be checked. Other temperatures are nearly unchecked, and the cold values can be much lower still, as Si₃N₄'s was at 100 K.", "at_300_k_w_per_m_k": 0.687, "along_x_y_and_z_at_300_k_w_per_m_k": [0.704, 0.676, 0.682], "by_temperature_w_per_m_k": {"100 K": 0.331, "150 K": 0.46, "200 K": 0.559, "250 K": 0.633, "300 K": 0.687, "400 K": 0.759, "500 K": 0.8, "600 K": 0.825}}, "dielectric_response": {"method": "Perturbation theory in r²SCAN+rVV10 by our DFT code, on a shifted 2×2×2 mesh, with the ions' part from the harmonic modes at Γ. One soft mode can dominate that part in a cell.", "known_error": "These weren't themselves checked against measurements. In 356 oxide cells both constants were a median 2% above those of a method in VASP, whose static constant erred by about 25% against measured oxides. That one was 1.6 to 1.8 times too high for five of nine films with much La or Zr, and only 0.4 to 0.6 of the four highest measured constants, those of Nb₂O₅, SrTa₂O₆, LaLuO₃ and a bismuth borate.", "electronic_dielectric_constant": 4.75, "static_dielectric_constant": 25.2, "mean_born_charges_e": {"Bi": 4.49, "O": -2.54, "Ta": 6.17, "Ti": 4.96}}, "run_times": ["r²SCAN+rVV10 relaxation, perturbation theory with a field and Allen–Feldman sums in our DFT code (101 atoms): 647 s on 16 vCPUs (AMD EPYC)."]}